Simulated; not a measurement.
{"formula": "NaPaTe2", "space_group": "R-3m", "property": "magnetic ground state among collinear orders", "method": {"name": "r²SCAN+rVV10", "program": "dft", "known_error": "On compounds of Ce, Yb and the actinides in our tests, it told rightly whether a magnet has a net moment or is an antiferromagnet in 29 of 41, and gave moments to 30 of 43 that have no magnetic order. Its competing phases and elements may have used any of our builds. Put on one zero, their energies agreed within 0.13 meV per atom in nine of ten, but about one magnetic run in fifty ended in another state."}, "notes": ["The moments are spins alone, and a site's is that within a sphere whose radius is about 0.4 of its atom's shortest bond.", "The values with spin–orbit coupling rest on a further run, with no atom moved and the spins started along c. All the others leave it out.", "Few compounds of Pa have been made, so a missing competing phase is likelier than usual.", "A partly filled 5f shell has several states in r²SCAN, and a calculation can end in one that is up to 0.1 eV per atom above the lowest, with another gap and another ranking of the magnetic orders. In our tests, r²SCAN's volumes for metals with moments on uranium, plutonium or americium ran from 6% too small to 15% too large.", "DFT can miss strong correlation in the 5f bands of protactinium, so the real states at the Fermi level may be quite different.", "r²SCAN+rVV10 can give a metal moments that are too large, or that the real one lacks, and can choose the wrong order."], "caution": "Some of these results are doubtful; see the notes after them.", "values": {"magnetic_order": "antiferromagnetic", "kind_of_order_is_decided_in_this_method": true, "net_moment_μB_per_formula_unit": 0.0, "site_moments_μB": {"Pa": [1.47, -1.47], "Te": [0.04, -0.04]}, "with_spin_orbit": {"sizes_of_spin_moments_μB": {"Pa": 1.36}}, "without_it_on_the_same_k_points": {"sizes_of_spin_moments_μB": {"Pa": 1.47}}, "list_of_orders": [{"order": "the ground state's order (spins opposed in none of the Pa–Pa pairs at 4.29 Å and all at 8.10 Å)", "energy_meV_per_magnetic_atom": -5.6}, {"order": "parallel spins", "energy_meV_per_magnetic_atom": 0}, {"order": "spins opposed in half of the Pa–Pa pairs at 4.29 Å and half at 8.10 Å", "energy_meV_per_magnetic_atom": 95}, {"order": "spins opposed in all of the Pa–Pa pairs at 4.29 Å and all at 8.10 Å", "energy_meV_per_magnetic_atom": 132}]}, "structure": {"cell": {"a": 4.328, "c": 23.161}, "sites": [["Na", "3a", 0, 0, 0], ["Pa", "3b", 0, 0, 0.5], ["Te", "6c", 0, 0, 0.2484]], "relaxed_in": "r²SCAN+rVV10", "starting_structure": "a calculated one from the Alexandria database"}, "ground_state": {"method": "r²SCAN+rVV10", "program": "dft", "energy_above_hull_meV_per_atom": 17}, "notes_on_the_results": {"notes": ["By their coarse meshes of k-points, the list's energies can be several meV off.", "The moments on protactinium are the spins alone, without the orbital moment, which opposes the spin and is usually as large or larger. The real moments on protactinium, and their order, may be quite different, and in many such metals they vanish.", "Spins are parallel out to 7.50 Å, and opposed in all of the Pa–Pa pairs at 8.11 Å and in none at 8.66 Å. The spins form alternating (001) layers, 7.7 Å apart.", "This is the lowest state found from 17 collinear starts. The list's distances and energies, per Pa, are from rougher runs with fewer k-points, on one structure close to the final one. With the two compared states relaxed and with the full k-points, this state lies 5.0 meV per Pa below parallel spins. The list leaves out further states, from +134 up.", "The starting structure's symmetry leaves electrons in a partly filled degenerate level, so strains that split it were tried too, and led to this state. Parallel spins weren't found with the same distortion, so the small difference between the two may hold more than a coupling of the spins.", "Spin–orbit coupling, which the search of orders leaves out, splits an f shell's levels by itself, so the real crystal may gain nothing by distorting.", "A distortion to a lower symmetry strains the crystal by up to 2.2%, which is averaged out in the structure that is given.", "Spin–orbit coupling takes the ground state's density of states at the Fermi level from 0.39 to 0.48 per eV per atom."]}}